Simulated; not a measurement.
{"formula": "Cs2Cu2VTe4", "space_group": "C222", "property": "magnetic ground state among collinear orders", "method": {"name": "r²SCAN+rVV10", "program": "dft", "known_error": "On metals of V to Ni other than oxides and halides in our tests, it told rightly whether a magnet has a net moment or is an antiferromagnet in 82 of 96, made strong magnets' net moments 14% too large on average, and gave moments to 13 of 22 that have no magnetic order. Its competing phases and elements may have used any of our builds. Put on one zero, their energies agreed within 0.13 meV per atom in nine of ten, but about one magnetic run in fifty ended in another state."}, "notes": ["The moments are spins alone, and a site's is that within a sphere whose radius is about 0.4 of its atom's shortest bond.", "A label such as Cu1 counts that element's sites, in the structure's order.", "The values with spin–orbit coupling rest on a further run, with no atom moved and the spins started along c. All the others leave it out.", "The polarisation is averaged over about 0.1 eV.", "r²SCAN+rVV10 can give a metal moments that are too large, or that the real one lacks, and can choose the wrong order."], "caution": "Some of these results are doubtful; see the notes after them.", "structure": {"cell": {"a": 6.179, "b": 14.954, "c": 6.174}, "sites": [["Cs", "4k", 0.25, 0.25, 0.2544], ["Cu", "2a", 0, 0, 0], ["Cu", "2c", 0.5, 0, 0.5], ["V", "2b", 0, 0.5, 0], ["Te", "8l", 0.2471, 0.4052, 0.7535]], "relaxed_in": "r²SCAN+rVV10", "starting_structure": "a calculated one, made by putting other elements into a structure from the Materials Project or the Crystallography Open Database and relaxing it with the learned potential PET-OMat"}, "values": {"magnetic_order": "ferromagnetic", "kind_of_order_is_decided_in_this_method": false, "net_moment_μB_per_formula_unit": 1.0, "magnetisation_T": 0.041, "site_moments_μB": {"Cu1": -0.06, "Cu2": -0.06, "V": 1.43, "Te": -0.06}, "spin_polarisation_at_fermi_level_percent": 100, "whole_band_gap_of_the_insulating_spin_eV": 1.3, "with_spin_orbit": {"sizes_of_spin_moments_μB": {"V": 1.45}, "net_spin_moment_μB_per_formula_unit": 1.02}, "without_it_on_the_same_k_points": {"sizes_of_spin_moments_μB": {"V": 1.43}, "net_spin_moment_μB_per_formula_unit": 1.0}, "list_of_orders": [{"order": "parallel spins", "energy_meV_per_magnetic_atom": 0}, {"order": "spins opposed in none of the V–V pairs at 6.18 Å and half at 8.09 Å", "energy_meV_per_magnetic_atom": 1.7}, {"order": "spins opposed in none of the V–V pairs at 6.18 Å and all at 8.09 Å", "energy_meV_per_magnetic_atom": 3.8}, {"order": "spins opposed in half of the V–V pairs at 6.18 Å and half at 8.09 Å", "energy_meV_per_magnetic_atom": 48}, {"order": "spins opposed in all of the V–V pairs at 6.18 Å and half at 8.09 Å", "energy_meV_per_magnetic_atom": 59}]}, "ground_state": {"method": "r²SCAN+rVV10", "program": "dft", "energy_above_hull_meV_per_atom": 0}, "notes_on_the_results": {"notes": ["By their coarse meshes of k-points, the list's energies can be several meV off.", "The magnetic order is undecided, since the lowest states are too close to rank with confidence. One of them has opposed spins and no net moment, and the values are for another.", "This is the lowest state found from eight collinear starts. The list's distances and energies, per V, are from rougher runs with fewer k-points, on the structure relaxed from parallel spins. With the full k-points, and relaxed only where that promised a gain, the best other state of short period (spins opposed in none of the pairs at 6.18 Å and all at 8.09 Å) lies 3.2 meV per V higher. An order that turns over less often, as with two layers up and two down, or unevenly, as with one spin in four, lies closer to parallel spins, at +1.4 meV per V with the full k-points, but isn't counted as the best other state. The list leaves out further states, from +50 up.", "It is a half-metal, with its gap in the minority spin."]}}